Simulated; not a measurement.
{"formula": "CdS", "space_group": "Fm-3m", "property": "point defect", "of": {"defect": "Cl on S's site"}, "method": {"name": "r²SCAN supercell at one k-point, searched from several starting structures in PBEsol, corrected for its size, and set against HSE06's band edges", "program": "VASP 6.6.1, with our DFT code for the band edges and the permittivity, and pydefect 0.10.1 for the correction"}, "notes": ["Charges from +1 to −1 were calculated, in a supercell of 54 atoms whose images lie 11.6 Å apart. There, at one mean-value k-point, away from Γ, VASP relaxed nine defect structures with PBEsol, and then, with r²SCAN, the best at each charge that the defect held. A relaxation stops, often at its first step in the second functional, once it is predicted to gain under 4 meV more in the first or 8 meV in the second, and that gain is counted. One that runs out of steps may have up to 50 meV left. The size correction (after Kumagai and Oba) uses a static permittivity of 29.", "Cl₂ is taken as no richer than at 1000 K and 1 bar, and all else is at 0 K.", "Only the nearest neighbours are listed, so longer bonds may be left out.", "The remaining notes are on the crystal's structure and ground state.", "A real form can lie above another if it is made at high pressure or temperature. DFT can also misrank two forms, as r²SCAN puts rutile above anatase, and hcp Co above bcc."], "caution": "Some of these results are doubtful; see the notes after them.", "values": {"host_band_gap_eV": 1.24, "stable_charges": [1, 0], "transition_levels": [{"charges": "+1/0", "above_valence_band_eV": 1.23, "below_conduction_band_eV": 0.0, "kind": "shallow donor"}], "formation_energy_with_fermi_level_at_valence_band_top_eV": {"+1": -1.35, "0": -0.12}, "formation_energy_with_fermi_level_in_mid_gap_eV": -0.73, "growth_for_these_energies": {"favours_the_defect": "most", "chemical_potentials_from_elements_at_0_K_eV": {"Cl": -2.1, "S": -1.46}, "in_equilibrium_with": ["elemental Cd", "solid Cd₅S₄Cl₂ from the Materials Project"]}}, "measured": ["Measured on CdS (P63mc): defect level below the conduction band 0.03 eV (single crystal, for Cl, donor).", "Measured on CdS (P63mc): defect level below the conduction band 0.0327 eV (for Cl, donor, S site).", "Measured on CdS (P63mc): defect level below the conduction band 32.7 meV, or 0.0327 eV (for Cl, donor, S site).", "Measured on CdS (P63mc): defect level below the conduction band 0.03 eV (for Cl, donor, S site).", "Measured on CdS (P63mc): defect level below the conduction band 32.7 meV (for Cl, donor)."], "structure": {"cell": {"a": 5.453}, "sites": [["Cd", "4a", 0, 0, 0], ["S", "4b", 0.5, 0.5, 0.5]], "relaxed_in": "r²SCAN", "starting_structure": "a calculated one from the Materials Project"}, "ground_state": {"method": "r²SCAN", "program": "our DFT code", "energy_above_hull_meV_per_atom": 80, "magnetic_order": "none"}, "notes_on_the_results": {"notes": ["Its formation energy is below zero at every Fermi level, so either the crystal takes up this defect in bulk, or a competing phase that would limit it isn't listed.", "Aligned by the mean electrostatic potential, HSE06's valence-band top lies 0.37 eV below r²SCAN's, and its conduction-band bottom 0.14 eV above r²SCAN's, whose gap is 0.72 eV with the supercell's settings. Unless it is said below, a deep level stays put while those edges move, so its depth changes by that edge's shift.", "The level (+1/0) is shallow: no deeper state of its electron was found by a search that began in PBEsol, and a hydrogen-like model with a calculated band mass of 0.23 free-electron masses binds it by under 0.01 eV.", "At a charge of +1, it has 6 Cd at 2.86 Å, where S had 6 Cd at 2.73 Å.", "At a charge of −1 the extra electrons spread widely from each of the search's usual starting structures that settled in PBEsol, whose conduction band lies too low. So three distorted starting structures were relaxed again at a k-point where that band lies 0.35 eV higher. None gave a settled structure with those electrons localised in the gap. A DX centre isn't ruled out.", "The remaining notes are on the crystal's structure and ground state.", "The crystal lies 80 meV per atom above another structure of this formula, a measured one (COD 1011054) in space group P6_3mc.", "At its size, the gap in r²SCAN is typically 20 to 40% too narrow, by our tests, and can be under half the real one."], "on_the_method": {"known_error": "Twenty donors' levels were 0.15 eV from measured ones on average, but the seven deeper than 0.1 eV were 0.4 off and the worst 1.4; formation energies were 0.5 eV off for Schottky and Frenkel pairs, nearly all in halides, and a like calculation of neutral oxygen vacancies was 0.8 eV off."}}, "run_times": {"this_property": ["Our DFT code, r²SCAN single point (2 atoms, 6×6×6 k-mesh): 4 s on 4 vCPUs (Intel Xeon Platinum 8259CL).", "Our DFT code, HSE06 single point with band energies (2 atoms, 7×7×7 k-mesh, bands at 3 k-points): 32 s on 16 vCPUs (AMD EPYC).", "Our DFT code, r²SCAN single point with band energies (2 atoms, 432 k-points, bands at 4 k-points): 4 s on 4 vCPUs (AMD EPYC).", "Our DFT code, r²SCAN DFPT Γ-point phonons, permittivity and Born charges with their ground state (2 atoms, 7×7×7 k-mesh, further k-points of its own for the field's response): 11 s on 4 vCPUs (AMD EPYC).", "pydefect, finite-size charge corrections, 8 runs: 2 to 3 s each on 4 vCPUs (AMD EPYC), summing to 22 s.", "Its runs, timed or not, include those on the perfect crystal, and any on an element, but not those behind its hull of competing phases."]}}